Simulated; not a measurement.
{"formula": "Fr6Zn2O5", "space_group": "Cm", "property": "orbital make-up of the electronic states", "method": {"name": "r²SCAN+rVV10, with Löwdin's projections of the states", "program": "our DFT code", "known_error": "In our tests on 61 crystals, our DFT code and VASP agreed within 0.05 eV on a centre and 1 point on a share nine times in ten, but another choice of orbitals often changes a share by 10 to 60% of itself, and typically moves a centre by 0.1 eV, or by 0.3 for an early metal's d and 0.7 for a metal's p."}, "notes": ["Our DFT code projects the states on free atoms' orbitals, made orthogonal by Löwdin's method, and our own script averages over energy, so counts and shares are approximate.", "A shell's centre is the mean energy of the middle 80% of its filled states, over all its element's atoms, and its marks are the means around their 10% and 90% points. Its count includes its share of the bonds, so a formally empty shell has one too.", "What a shell has below the lowest energy that is counted, as in the 2s bands of N, O and F, is left out, so its count can be short.", "In our tests against measurement (in arXiv:1505.05245 and arXiv:2007.11150), r²SCAN put the d states of Zn and Cd 1.6 to 3.2 eV too high.", "Energies are from the valence-band top, and states are counted down to −12 eV, or −17 for Zn 3d. A shell may have gaps between its marks, so its centre is a mean and needn't be a level. Weight in a distant band can pull a mark far out, and the centre too.", "The shares of the highest filled and the lowest empty state are means over any states that are degenerate with them. Those within 0.3 eV can differ, since a flatter band nearby can outweigh that state.", "The values leave out spin–orbit coupling.", "The remaining notes are on the crystal's structure and ground state.", "Nearly all the compounds of Fr from which the hull is built are copies of like elements' compounds, so a missing competing phase is likelier than usual.", "The gap of an oxide of Zn, Cd, In or tetravalent Sn in r²SCAN+rVV10 is often half the real one."], "caution": "Some of these results are doubtful; see the notes after them.", "values": {"filled_shells": {"Zn 3d": {"electrons_per_atom": 9.9, "centre_eV": -5.1, "lower_mark_eV": -5.5, "upper_mark_eV": -3.5}, "O 2p": {"electrons_per_atom": 5.4, "centre_eV": -1.21, "lower_mark_eV": -4.2, "upper_mark_eV": -0.2}}, "shares_within_0.3_eV_of_the_valence_band_top_percent": {"O 2p": 82, "Zn 3d": 11, "the rest": 7}, "shares_within_0.3_eV_of_the_conduction_band_bottom_percent": {"O 2p": 7, "Zn 3d": 1, "the rest": 91}, "shares_of_the_highest_filled_state_percent": {"O 2p": 81, "Zn 3d": 11, "the rest": 8}, "shares_of_the_lowest_empty_state_percent": {"O 2p": 4, "Zn 3d": 1, "the rest": 94}}, "structure": {"cell": {"a": 7.574, "b": 12.47, "c": 7.423, "beta": 97.28}, "sites": [["Fr", "2a", 0, 0, 0], ["Fr", "2a", 0.2775, 0, 0.6159], ["Fr", "4b", 0.1285, 0.263, 0.3161], ["Fr", "4b", 0.1331, 0.2879, 0.8141], ["Zn", "2a", 0.4337, 0, 0.1384], ["Zn", "2a", 0.8229, 0, 0.5084], ["O", "2a", 0.5962, 0, 0.359], ["O", "4b", 0.3376, 0.1294, 0.0383], ["O", "4b", 0.4311, 0.3695, 0.5876]], "relaxed_in": "r²SCAN+rVV10", "starting_structure": "a guess, made by putting other elements into another crystal's structure, with its cell estimated from like compounds, by learned potentials and a fit to DFT's volumes"}, "ground_state": {"method": "r²SCAN+rVV10", "program": "our DFT code", "energy_above_hull_meV_per_atom": 17, "magnetic_order": "none"}, "notes_on_the_results": {"notes": ["The rest of the states lies in shells that aren't named, such as most elements' outer s, or in no orbital, as between the atoms. At the conduction-band bottom it is so large that the named shells are a poor description. Most metals' empty p shells aren't projected on, so their neighbours' counts and shares take in part of that weight."]}, "run_times": {"this_property": ["Our DFT code, r²SCAN+rVV10 single point with density of states (13 atoms, 4×4×4 k-mesh, 648-point k-mesh for the density of states): 2.4 min on 16 vCPUs (Intel Xeon)."]}}